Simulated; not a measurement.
{"formula": "Sr2NiCuGa2", "space_group": "Ibam", "property": "orbital make-up of the electronic states", "method": {"name": "r²SCAN, with Löwdin's projections of the states", "program": "our DFT code", "known_error": "In our tests on 61 crystals, our DFT code and VASP agreed within 0.05 eV on a centre and 1 point on a share nine times in ten, but another choice of orbitals often changes a share by 10 to 60% of itself, and typically moves a centre by 0.1 eV, or by 0.3 for an early metal's d and 0.7 for a metal's p."}, "notes": ["Our DFT code projects the states on free atoms' orbitals, made orthogonal by Löwdin's method, and our own script averages over energy, so counts and shares are approximate.", "A shell's centre is the mean energy of the middle 80% of its filled states, over all its element's atoms, and its marks are the means around their 10% and 90% points. Its count includes its share of the bonds, so a formally empty shell has one too.", "Energies are from the Fermi level, and states are counted down to −12 eV, or −17 for Ga 4s and Ga 4p. A shell may have gaps between its marks, so its centre is a mean and needn't be a level. Weight in a distant band can pull a mark far out, and the centre too.", "Densities of states are of both spins, and are converged to about 5%, except beside narrow peaks and in dips. Those at the Fermi level are averaged over about 0.1 eV, so beside a steep edge they take in its tail.", "The rest of the states lies in shells that aren't named, such as most elements' outer s, or in no orbital, as between the atoms. Most metals' empty p shells aren't projected on, so their neighbours' counts and shares take in part of that weight.", "The empty d shell of Sr is projected on for the shares, and not for the counts.", "The d shell of Sr is wide enough to take in part of the neighbours' states, so its weight at the Fermi level can be too high."], "values": {"filled_shells": {"Ni 3d": {"electrons_per_atom": 8.9, "centre_eV": -1.77, "lower_mark_eV": -2.7, "upper_mark_eV": -0.8}, "Cu 3d": {"electrons_per_atom": 9.7, "centre_eV": -3.3, "lower_mark_eV": -3.8, "upper_mark_eV": -2.5}, "Ga 4s": {"electrons_per_atom": 1.5, "centre_eV": -6.35, "lower_mark_eV": -8.0, "upper_mark_eV": -2.3}, "Ga 4p": {"electrons_per_atom": 2.9, "centre_eV": -2.1, "lower_mark_eV": -4.3, "upper_mark_eV": -0.3}}, "states_at_the_fermi_level_per_eV_per_atom": 0.71, "mean_states_per_eV_per_atom_in_ranges_from_the_fermi_level": {"−1.5 to 0 eV": 0.67, "−0.3 to 0 eV": 0.67, "0 to 0.3 eV": 0.72, "0 to 1.5 eV": 0.6}, "shares_at_the_fermi_level_percent": {"Ga 4p": 38, "Sr 4d": 32, "Ni 3d": 17, "Cu 3d": 3, "Ga 4s": 2, "the rest": 9}, "states_at_the_fermi_level_per_eV_per_atom_of_its_element": {"Sr 4d": 0.68, "Ni 3d": 0.71, "Cu 3d": 0.12, "Ga 4s": 0.04, "Ga 4p": 0.81}}, "structure": {"cell": {"a": 6.203, "b": 14.538, "c": 6.192}, "sites": [["Sr", "8j", 0.2471, 0.3433, 0], ["Ni", "4a", 0, 0, 0.25], ["Cu", "4b", 0.5, 0, 0.25], ["Ga", "8j", 0.2389, 0.0779, 0]], "relaxed_in": "r²SCAN", "starting_structure": "a calculated one from the Alexandria database"}, "ground_state": {"method": "r²SCAN", "program": "our DFT code", "energy_above_hull_meV_per_atom": 53, "magnetic_order": "none"}, "notes_on_the_results": {"notes": ["Within 1.5 eV of the Fermi level the density of states, per eV and atom and averaged over about 0.1 eV, is highest (1.18) at the lower end of that range. Within 1.5 eV of the Fermi level it is lowest (0.46) at −0.90 eV."]}, "run_times": {"this_property": ["Our DFT code, r²SCAN single point with density of states, 2 runs (12 atoms, 6×6×6 k-mesh, 12×12×12 k-mesh for the density of states): 55 to 65 s each on 16 vCPUs (AMD EPYC).", "Of these, the runs added for the analysis of the shells (methods run: r²SCAN) used 17 vCPU-minutes.", "Of these, the runs added for the analysis of the Fermi level (methods run: r²SCAN) used 15 vCPU-minutes.", "A calculation may also rest on runs that weren't added for it."]}}